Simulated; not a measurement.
{"formula": "K3NbO3S", "space_group": "P2_1/m", "property": "spin–orbit splittings at the band edges", "method": {"name": "r²SCAN with spin–orbit coupling", "program": "dft", "known_error": "In our tests on 11 semiconductors with no atom heavier than tellurium, r²SCAN's split-off energies were typically 5% under the measured ones (in Carrier and Wei, arXiv:cond-mat/0403409), while its gaps are usually too narrow, and its spin splittings have had only one test against measurement (Sakano et al., arXiv:1205.3005)."}, "notes": ["The bands, and so the gap, were made self-consistent with spin–orbit coupling, with no atom moved.", "The crystal has an inversion, which with time reversal keeps every level twofold, so no band's spins are split.", "Coordinates of k are in the reciprocal axes of the conventional cell.", "The remaining notes are on the crystal's structure and ground state.", "In a wide-gap oxide of Ti, V, Nb, Ta, Mo or W, the gap in r²SCAN is typically 0 to 15% below the measured edge of absorption, by our tests."], "values": {"r²SCAN_gap_without_the_coupling_eV": 4.02, "r²SCAN_gap_with_the_coupling_eV": 4.02, "valence_top_at": "near k = (0.52, 0, −0.13)", "conduction_bottom_at": "Γ", "valence_spin_splitting_meV": 0, "valence_spin_splitting_coefficient_α_eV_Å": 0, "conduction_spin_splitting_meV": 0, "conduction_spin_splitting_coefficient_α_eV_Å": 0}, "structure": {"cell": {"a": 6.815, "b": 6.115, "c": 8.883, "beta": 103.95}, "sites": [["K", "2e", 0.191, 0.25, 0.033], ["K", "2e", 0.2548, 0.25, 0.4955], ["K", "2e", 0.7322, 0.25, 0.2185], ["Nb", "2e", 0.7887, 0.25, 0.7096], ["O", "2e", 0.6748, 0.25, 0.5011], ["O", "4f", 0.0526, 0.5081, 0.2369], ["S", "2e", 0.5334, 0.25, 0.8483]], "relaxed_in": "r²SCAN", "starting_structure": "a calculated one from the Open Quantum Materials Database"}, "ground_state": {"method": "r²SCAN", "program": "dft", "energy_above_hull_meV_per_atom": 20, "magnetic_order": "none"}, "notes_on_the_results": {"notes": ["Without the coupling, neither edge is a threefold level that lies clear of the other bands, so no split-off energy is given."]}, "run_times": {"this_property": ["r²SCAN+SOC single point with band energies (16 atoms, 30 k-points, with a search for the band edges over many further k-points): 13 s on 16 vCPUs (AMD EPYC)."]}}